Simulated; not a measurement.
{"formula": "SnO2", "space_group": "P4_2/mnm", "property": "point defect", "of": {"defect": "Cl on O's site"}, "method": {"name": "HSE06 supercell at one k-point, with the atoms held where r²SCAN left them after a search in PBEsol, and corrected for its size", "program": "VASP 6.6.1, with our DFT code for the band gap and the permittivities, and pydefect 0.10.1 for the correction", "known_error": "Twenty donors' levels were 0.13 eV from measured ones on average, but the eight deeper than 0.1 eV were 0.3 off and the worst 1.2."}, "notes": ["Charges from +1 to −1 were calculated, in a supercell of 72 atoms whose images lie 9.5 Å apart. There, at one mean-value k-point, away from Γ, VASP relaxed eight defect structures with PBEsol, and then, with r²SCAN, the best at each charge that the defect held. A relaxation stops, often at its first step in the second functional, once it is predicted to gain under 4 meV more in the first or 8 meV in the second, and that gain is counted. One that runs out of steps may have up to 50 meV left. The size correction (after Kumagai and Oba) uses a static permittivity of 9.6 to 11.9 by axis.", "Only the nearest neighbours are listed, so longer bonds may be left out.", "The remaining notes are on the crystal's structure and ground state.", "The gap of an oxide of Zn, Cd, In or tetravalent Sn in r²SCAN is often half the real one."], "caution": "Some of these results are doubtful; see the notes after them.", "values": {"host_band_gap_eV": 2.84, "stable_charges": [1, 0], "further_charges_may_be_stable": true, "transition_levels": [{"charges": "+1/0", "above_valence_band_eV": 2.82, "below_conduction_band_eV": 0.03, "kind": "shallow donor"}]}, "measured": ["Measured on SnO2 (rutile, P42/mnm): defect level below the conduction band 0.12 eV (for Cl, donor)."], "structure": {"cell": {"a": 4.76, "c": 3.201}, "sites": [["Sn", "2a", 0, 0, 0], ["O", "4f", 0.3059, 0.3059, 0]], "relaxed_in": "r²SCAN", "starting_structure": "a calculated one from the Materials Project"}, "ground_state": {"method": "r²SCAN", "program": "our DFT code", "energy_above_hull_meV_per_atom": 0, "magnetic_order": "none"}, "notes_on_the_results": {"notes": ["VASP then ran HSE06 on two of the defect's structures and on the perfect cell, with the atoms held. Those are the states that were stable in r²SCAN or might become so, and the hybrid hasn't tested any other charge. The valence-band top is the perfect cell's highest level, moved by r²SCAN's step from its k-point to the true top, and the gap of 2.8 eV is HSE06's by our DFT code. These values leave out spin–orbit coupling, which hardly changes the ground state's gap.", "As the Fermi level rises through the gap, the defect's charge goes from +1 to 0. (+1/0) is shallow: no deeper state of its electron was found, and a hydrogen-like model with a calculated band mass of 0.22 free-electron masses binds it by roughly 0.025 eV. No negative state was found to be stable in the gap.", "Counting from the valence-band top, the study from r²SCAN's energies, in the same gap, has (+1/0) shallow, about 0.025 eV from the conduction-band bottom by a hydrogen-like model.", "At a charge of +1, it has 3 Sn at 2.33 to 2.38 Å and 1 O at 2.73 Å, where O had 3 Sn at 2.06 Å and 1 O at 2.61 Å.", "In HSE06 some of the charge is in a band at a charge of 0, so that state is left out.", "At a charge of +1, HSE06 leaves a force of 0.8 eV/Å, net of any in the perfect cell, on an atom, so that state might gain up to some tenths of an eV by relaxing.", "At a charge of −1 the extra electrons spread widely from each of the search's usual starting structures that settled in PBEsol, whose conduction band lies too low. So four distorted starting structures were relaxed again at a k-point where that band lies 1.65 eV higher. None gave a settled structure with those electrons localised in the gap. A DX centre isn't ruled out.", "These further numbers aren't settled. A state at a charge of 0 isn't counted, since some of the charge is in a band. If it is counted, then by HSE06's own states, at +1 and 0, (+1/0) lies 0.67 eV inside the conduction band. The energy of so spread an electron depends on the cell. At its one k-point, the perfect crystal's lowest empty level lies 1.02 eV above the conduction-band bottom, and the electron gains up to 0.15 eV by exchange with itself.", "A shallow level's depth isn't the hybrid's own, since the model takes its mass and permittivity from the study in r²SCAN. HSE06 often makes so wide a gap too narrow, by a few tenths of an eV or, in the widest, by over 2 eV, so levels may lie further from one edge or both than is given, and one just inside the true gap may be missed.", "The remaining notes are on the crystal's structure and ground state.", "The crystal's relaxation began in space group Pnnm with 6 atoms in the primitive cell, and ended within 0.03 Å of the higher symmetry of space group P4_2/mnm."]}, "run_times": {"this_property": ["Our DFT code, r²SCAN single point (6 atoms, 175 k-points): 5 s on 4 vCPUs (AMD EPYC).", "Our DFT code, HSE06 single point (6 atoms, 175 k-points): 10 s on 16 vCPUs (AMD EPYC).", "Our DFT code, r²SCAN single point with band energies (6 atoms, 250 k-points, bands at 4 k-points): 5 s on 4 vCPUs (AMD EPYC).", "Our DFT code, r²SCAN DFPT Γ-point phonons, permittivity and Born charges with their ground state (6 atoms, 192 k-points, further k-points of its own for the field's response): 42 s on 4 vCPUs (AMD EPYC).", "pydefect, finite-size charge corrections, 8 runs: 2 to 3 s each on 4 vCPUs, summing to 18 s.", "Its runs, timed or not, include those on the perfect crystal, and the semilocal search for the defect's structures."]}}